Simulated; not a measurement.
{"formula": "Hf3TiP4", "space_group": "P3m1", "property": "Bader charges", "method": {"name": "r²SCAN, with Bader's analysis of the density", "program": "our DFT code", "known_error": "In our tests on over 100 crystals, our DFT code's and VASP's mean charges of an element differed by 0.01 e in the median, and by about 0.3 e at most, in perchlorates, where our DFT code's match a calculation with all the electrons."}, "notes": ["Sites are numbered by element in the order of the structure's list, and are given only where an element's atoms differ by 0.05 e or more.", "A Bader charge is not an oxidation state: in a salt it's usually smaller, and in an alloy it also counts how the atoms share the space.", "Our own script averages the atoms' charges, and gives any maximum of the density on a bond between two like atoms of a non-metal or metalloid to those atoms.", "Electrons between the atoms, as in an electride, count as an atom's unless the density has a maximum there.", "The values leave out spin–orbit coupling."], "structure": {"cell": {"a": 3.63, "c": 12.176}, "sites": [["Hf", "1a", 0, 0, 0], ["Hf", "1a", 0, 0, 0.2725], ["Hf", "1b", "1/3", "2/3", 0.5126], ["Ti", "1b", "1/3", "2/3", 0.7748], ["P", "1a", 0, 0, 0.6477], ["P", "1b", "1/3", "2/3", 0.1364], ["P", "1c", "2/3", "1/3", 0.3923], ["P", "1c", "2/3", "1/3", 0.8797]], "relaxed_in": "r²SCAN", "starting_structure": "a calculated one from the Open Quantum Materials Database"}, "values": {"mean_charges_e": {"Hf": 1.77, "Ti": 1.51, "P": -1.7}, "charges_of_unlike_sites_e": {"P1": -1.53, "P2": -1.63, "P3": -1.88, "P4": -1.78}, "mean_basin_volumes_Å3": {"Hf": 13.1, "Ti": 9.9, "P": 22.4}}, "ground_state": {"method": "r²SCAN", "program": "our DFT code", "energy_above_hull_meV_per_atom": 5, "magnetic_order": "none"}, "run_times": {"this_property": ["Our DFT code, r²SCAN single point with Bader charges (8 atoms, 784 k-points): 48 s on 4 vCPUs (AMD EPYC)."]}}